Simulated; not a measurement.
{"formula": "V4SnC2P", "space_group": "P-6m2", "property": "magnetic ground state among collinear orders", "method": {"name": "r²SCAN", "program": "dft", "known_error": "On metals of V to Ni other than oxides and halides in our tests, it told rightly whether a magnet has a net moment or is an antiferromagnet in 82 of 96, made strong magnets' net moments 14% too large on average, and gave moments to 13 of 22 that have no magnetic order. Its competing phases and elements may have used any of our builds. Put on one zero, their energies agreed within 0.13 meV per atom in nine of ten, but about one magnetic run in fifty ended in another state."}, "notes": ["The moments are spins alone, and a site's is that within a sphere whose radius is about 0.4 of its atom's shortest bond.", "A label such as V1 counts that element's sites, in the structure's order.", "The values with spin–orbit coupling rest on a further run, with no atom moved and the spins started along c. All the others leave it out.", "r²SCAN puts grey tin, the reference for Sn, about 0.1 eV per atom too far below white tin, the metal (against the real difference in Mehl et al., arXiv:2010.07168). So a metal's formation energy can be about 0.1 eV too high for each Sn atom, as our fit to measured intermetallics also finds, with a wide scatter. That changes its energy above the hull only where elemental Sn is a competing phase.", "Plain r²SCAN's moments in the antiferromagnetic metals that we tested were about right where the measured ones are large, but 1 to 2 μB too high where those are about 2 μB or less. Plain r²SCAN also gives moments, small or large, to many metals that have no magnetic order."], "caution": "Some of these results are doubtful; see the notes after them.", "structure": {"cell": {"a": 3.069, "c": 11.993}, "sites": [["V", "2g", 0, 0, 0.3645], ["V", "2h", "1/3", "2/3", 0.189], ["Sn", "1a", 0, 0, 0], ["C", "2i", "2/3", "1/3", 0.2718], ["P", "1d", "1/3", "2/3", 0.5]], "relaxed_in": "r²SCAN", "starting_structure": "a calculated one from the Open Quantum Materials Database"}, "values": {"magnetic_order": "antiferromagnetic", "kind_of_order_is_decided_in_this_method": true, "net_moment_μB_per_formula_unit": 0.0, "site_moments_μB": {"V1": [0.1, -0.1], "V2": [0.52, -0.52]}, "with_spin_orbit": {"sizes_of_spin_moments_μB": {"V": {"from": 0.09, "to": 0.52}}}, "without_it_on_the_same_k_points": {"sizes_of_spin_moments_μB": {"V": {"from": 0.1, "to": 0.52}}}, "list_of_orders": [{"order": "the ground state's order (spins opposed in 2/3 of the V2–V2 pairs at 3.07 Å and none at 7.44 Å)", "energy_meV_per_magnetic_atom": -3.4}, {"order": "parallel spins", "energy_meV_per_magnetic_atom": 0}, {"order": "spins opposed in none of the V2–V2 pairs at 3.07 Å and all at 7.44 Å", "energy_meV_per_magnetic_atom": 0.8}, {"order": "no moments", "energy_meV_per_magnetic_atom": 12.9}]}, "ground_state": {"method": "r²SCAN", "program": "dft", "energy_above_hull_meV_per_atom": 73}, "notes_on_the_results": {"notes": ["By their coarse meshes of k-points, the list's energies can be several meV off.", "Spins are opposed in 2/3 of the V2–V2 pairs at 3.07 Å. The spins form alternating (100) layers, 2.7 Å apart.", "This is the lowest state found from 13 collinear starts. The list's distances and energies, per magnetic atom, are from rougher runs with fewer k-points, on the structure relaxed from parallel spins. With the two compared states relaxed and with the full k-points, this state lies 5.3 meV per magnetic atom below parallel spins. The atoms that count as magnetic here are half of the V.", "In its magnetic order, a distortion shifts atoms by up to 0.01 Å, which is averaged out in the structure that is given."]}}